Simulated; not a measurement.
{"formula": "AlH5C6OCl2", "space_group": "P-1", "property": "orbital make-up of the electronic states", "method": {"name": "r²SCAN+rVV10, with Löwdin's projections of the states", "program": "our DFT code", "known_error": "In our tests on 61 crystals, our DFT code and VASP agreed within 0.05 eV on a centre and 1 point on a share nine times in ten, but another choice of orbitals often changes a share by 10 to 60% of itself, and typically moves a centre by 0.1 eV, or by 0.3 for an early metal's d and 0.7 for a metal's p."}, "notes": ["Our DFT code projects the states on free atoms' orbitals, made orthogonal by Löwdin's method, and our own script averages over energy, so counts and shares are approximate.", "A shell's centre is the mean energy of the middle 80% of its filled states, over all its element's atoms, and its marks are the means around their 10% and 90% points. Its count includes its share of the bonds, so a formally empty shell has one too.", "What a shell has below the lowest energy that is counted, as in the 2s bands of N, O and F, is left out, so its count can be short.", "Energies are from the valence-band top, and states are counted down to −12 eV. A shell may have gaps between its marks, so its centre is a mean and needn't be a level. Weight in a distant band can pull a mark far out, and the centre too.", "The shares of the highest filled and the lowest empty state are means over any states that are degenerate with them. Those within 0.3 eV can differ, since a flatter band nearby can outweigh that state.", "The rest of the states lies in shells that aren't named, such as most elements' outer s, or in no orbital, as between the atoms.", "The remaining notes are on the crystal's structure and ground state.", "In a crystal of molecules, the gap in r²SCAN+rVV10 was typically 35 to 45% narrower than by G₀W₀ in our tests."], "structure": {"cell": {"a": 7.238, "b": 7.849, "c": 8.419, "alpha": 117.23, "beta": 111.87, "gamma": 94.24}, "sites": [["Al", "2i", 0.049, 0.3978, 0.1004], ["H", "2i", 0.0288, 1.0034, 0.2121], ["H", "2i", 0.1962, 0.3241, 0.5373], ["H", "2i", 0.3322, 0.7022, 0.5035], ["H", "2i", 0.4257, 0.3349, 0.8484], ["H", "2i", 0.4898, 0.022, 0.83], ["C", "2i", 0.1327, 0.0084, 0.3471], ["C", "2i", 0.1722, 0.8363, 0.3409], ["C", "2i", 0.2258, 0.1885, 0.531], ["C", "2i", 0.2999, 0.8381, 0.5119], ["C", "2i", 0.354, 0.1942, 0.705], ["C", "2i", 0.3899, 0.0189, 0.6951], ["O", "2i", 0.0802, 0.6545, 0.1557], ["Cl", "2i", 0.1563, 0.6875, 0.8097], ["Cl", "2i", 0.327, 0.3211, 0.1741]], "relaxed_in": "r²SCAN+rVV10", "starting_structure": "a measured one from the Crystallography Open Database"}, "values": {"filled_shells": {"Al 3p": {"electrons_per_atom": 0.8, "centre_eV": -4.5, "lower_mark_eV": -8.1, "upper_mark_eV": -2.6}, "H 1s": {"electrons_per_atom": 0.7, "centre_eV": -5.62, "lower_mark_eV": -9.6, "upper_mark_eV": -3.0}, "C 2p": {"electrons_per_atom": 2.8, "centre_eV": -4.49, "lower_mark_eV": -9.3, "upper_mark_eV": -0.7}, "O 2p": {"electrons_per_atom": 4.8, "centre_eV": -6.14, "lower_mark_eV": -9.9, "upper_mark_eV": -2.8}, "Cl 3p": {"electrons_per_atom": 5.5, "centre_eV": -2.99, "lower_mark_eV": -4.7, "upper_mark_eV": -2.2}}, "shares_within_0.3_eV_of_the_valence_band_top_percent": {"C 2p": 89, "O 2p": 8, "Cl 3p": 2, "the rest": 1}, "shares_within_0.3_eV_of_the_conduction_band_bottom_percent": {"C 2p": 85, "Al 3p": 4, "Cl 3p": 1, "the rest": 10}, "shares_of_the_highest_filled_state_percent": {"C 2p": 90, "O 2p": 9, "Cl 3p": 1, "the rest": 1}, "shares_of_the_lowest_empty_state_percent": {"C 2p": 80, "Al 3p": 7, "Cl 3p": 1, "the rest": 11}}, "ground_state": {"method": "r²SCAN+rVV10", "program": "our DFT code", "energy_above_hull_meV_per_atom": 161, "magnetic_order": "none"}, "run_times": {"this_property": ["Our DFT code, r²SCAN+rVV10 single point with density of states (30 atoms, 4×4×4 k-mesh, 648-point k-mesh for the density of states): 77 s on 16 vCPUs (AMD EPYC)."]}}